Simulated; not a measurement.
{"formula": "EuOF", "space_group": "P4/nmm", "property": "band gap", "method": {"name": "HSE06, without phonons or spin–orbit coupling", "program": "dft", "known_error": "We have no test on trivalent europium, whose empty 4f level may set the gap, and in our tests on three chalcogenides of divalent europium, whose gaps start from 4f levels, HSE06 was 1 to 1.5 eV narrower than the measured gap."}, "notes": ["HSE06 with spin–orbit coupling isn't set up here for magnets.", "Spin–orbit coupling, which is left out, splits a partly filled f shell, and may change this gap markedly.", "The remaining notes are on the crystal's structure and ground state.", "r²SCAN puts Eu's filled 4f levels too high, which narrows the gap of a compound of divalent Eu or closes it, and its volume can be 5% too small. It also binds trivalent Eu too weakly, by about 0.6 eV for each Eu atom beyond its usual error, in our test against measurement.", "r²SCAN can choose the wrong magnetic order, or give one to a crystal that really has none."], "caution": "The crystal's structure or ground state is in some doubt; see the notes after the results.", "structure": {"origin_choice": 2, "cell": {"a": 3.903, "c": 5.598}, "sites": [["Eu", "2c", 0.25, 0.25, 0.2171], ["O", "2a", 0.75, 0.25, 0], ["F", "2b", 0.75, 0.25, 0.5]], "relaxed_in": "r²SCAN", "starting_structure": "a calculated one from the Alexandria database"}, "values": {"band_gap_eV": 3.04, "gap_type": "direct", "valence_top_at": "Z", "conduction_bottom_at": "Z", "least_direct_gap_eV": 3.04, "band_gap_with_spin_orbit_eV": null}, "ground_state": {"method": "r²SCAN", "program": "dft", "energy_above_hull_meV_per_atom": 0, "band_gap_eV": 0.08, "magnetic_order": "ferromagnetic", "kind_of_order_is_decided_in_this_method": false}, "notes_on_the_results": {"notes": ["Both edges belong to the majority spin.", "The remaining notes are on the crystal's structure and ground state.", "Its Eu has a moment of about 6 μB, which marks it as trivalent, or nearly so. The real trivalent ion has no moment in its ground state, since its orbital moment, which is left out here, cancels its spin. r²SCAN also puts its one empty majority-spin 4f level at or just above the Fermi level, which closes any real gap or makes it far too narrow.", "The magnetic order is undecided, since the lowest states are too close to rank with confidence."]}, "run_times": {"this_property": ["HSE06 single point with band energies (6 atoms, 108 k-points, bands at 3 k-points, spin-polarised): 13 s on 16 vCPUs (Intel Xeon)."]}}